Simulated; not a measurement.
{"title": "HF breaking the Si–O back bond of (*O)₃Si(OH), with a neighbouring group of the surface as the proton's relay, on α-cristobalite SiO₂(101) with 4.9 single silanols per nm²", "sort": "cleavage of a back bond", "process": "chemical etching, by neutral molecules or atoms in a vacuum, with no ions, light or solvent", "equation": "(*O)₃Si(OH) + HF(g) → (*O)₂SiF(OH) + *OH", "notation": "A star marks an atom that is bound to the rest of the solid, a dot a dangling bond, and (g) one molecule or atom in the gas.", "surface": "α-cristobalite SiO₂(101) with 4.9 single silanols per nm².", "molecules": ["HF, hydrogen fluoride"], "series": [{"series": "A molecule breaks one of a surface atom's bonds (the proton's relay: a group of the surface; the surface: α-cristobalite SiO₂(101) with 4.9 single silanols per nm²; the site: 1; the bond: to *O (a back bond); the atom's end groups: (OH); the atom's bonds to the solid: 3)", "what_changes": "the etchant", "here": "HF"}, {"series": "A molecule breaks one of a surface atom's bonds (the etchant: HF; the surface: α-cristobalite SiO₂(101) with 4.9 single silanols per nm²; the site: 1; the bond: to *O (a back bond); the atom's end groups: (OH); the atom's bonds to the solid: 3)", "what_changes": "the proton's relay", "here": "a group of the surface"}, {"series": "A molecule breaks one of a surface atom's bonds (the etchant: HF; the proton's relay: a group of the surface; the surface: α-cristobalite SiO₂(101) with 4.9 single silanols per nm²; the site: 1; the bond: to *O (a back bond); the atom's bonds to the solid: 3)", "what_changes": "the atom's end groups", "here": "(OH)"}, {"series": "A molecule breaks one of a surface atom's bonds (the etchant: HF; the proton's relay: a group of the surface; the atom's end groups: (OH); the atom's bonds to the solid: 3; the kind of bond: one to the solid)", "what_changes": "the surface and its site, and where an atom has unlike bonds the one that breaks", "here": "α-cristobalite SiO₂(101) with 4.9 single silanols per nm²; site 1; (*O)₃Si(OH); bond to *O (a back bond)"}], "method": {"slab": "The slab was cut from the bulk crystal, with two sheets of tetrahedra. Its lowest layers are held at the bulk's places, and their cut bonds are capped with H. Its top was annealed with the learned potential PET-MAD-S 1.6, and r²SCAN+rVV10 then chose among several forms. For this record DFT relaxed all but the 40 held atoms of the slab's 112 (Si₃₂H₁₆O₆₄), in a periodic cell of 12.86 by 12.86 Å at 99° (1.63 nm²) that is 22.5 Å high.", "dft": "Plane-wave PAW DFT, with a cutoff of 570 eV (around which the plane waves fade out), the Γ point alone, Gaussian smearing of 0.01 eV and a dipole correction. Each gas is one molecule in a box, at the same cutoff. Structures were converged on r²SCAN+rVV10's own forces, to 0.03 eV/Å unless a doubt says otherwise, by our optimiser, in which a learned potential only chooses the next point. Each energy is then a single point with a search for lower electronic states, magnetic ones included. The values in HSE06-D3(BJ), rev-vdW-DF2, RPBE and ωB97M-V are such single points on r²SCAN+rVV10's structures, and not those methods' own minima or saddles. RPBE has no dispersion term, so can put a state that dispersion binds, as it does a large adsorbed molecule, far too high.", "search": "Paths were searched with the potential PET-MAD (PET-MAD-S 1.6, learned from r²SCAN without spin), with D3(BJ) added. From 3 choices of reacting atoms it relaxed 162 poses with the bonds half made, tried to climb from 13 of them to saddles, and drove the bonds from 16 other starts, and found 6 paths, repeats included. 3 of the lowest paths were then tried in DFT. The record gives one that runs downhill from the gas if there is one, and otherwise the lowest, preferring those without side reactions. Each saddle has a negative curvature in DFT, and was followed down on both sides. A lower path, or another reaction altogether, may exist. Any barrier between the gas and the path's start wasn't searched for in DFT. Beside those counts, a second search from 26 new starts, with another learned potential, offered DFT no further path. Paths were only sought at the bonds that have a relay nearby, but products at any of the site's like bonds.", "clusters": "A value “on a cluster” is the slab's in ωB97M-V, plus the named method's less ωB97M-V's on H9FO6Si3, which is cut from each structure around the reacting atoms, with H on its 6 cut bonds. A gas is its own cluster. Those runs are the DFT code's, all-electron and scalar-relativistic, with the functionals in x2c-TZVPPall with added diffuse functions, and with no counterpoise correction. CCSD(T) is on restricted Hartree–Fock orbitals, with a frozen core and frozen natural orbitals, in x2c-TZVPPall, and MP2 adds the step to x2c-QZVPPall with diffuse functions, without extrapolating. Whatever the cluster leaves out, such as most of a molecule's binding by dispersion, stays the hybrid's. As a test of the cut, the change from r²SCAN+rVV10 to ωB97M-V in the barrier differs by 0.02 eV between cluster and slab, or 1% of that value. The lowest product has a cluster of its own, around its reacting atoms and any other changed bonds, which is cut from the surface before the step too. No test of that cut is given.", "zero_point_terms": "They are harmonic, from the vibrations of 12 atoms at and around the reacting bonds, with all the others held.", "warnings": "The optimiser's points go through the program's interface for dynamics, which can warn of a trajectory's energy whenever the search jumps to an unrelated structure. A real change of electronic state at a given structure shows against its single point, and is then listed as a doubt."}, "known_errors": ["Where 17 saddles from the same search were set against experiments, mostly for small molecules on silicon and metals, r²SCAN+rVV10's energy from the gas was off by 0.38 eV on average (70% of their mean size), and too low in 16. Against seven measured activation energies of eliminations from silanes, halodisilanes and germanes in the gas, r²SCAN+rVV10 with zero-point terms was off by 0.18 eV on average (8%), and missed our mark on the changes between like reactions (0.28 eV off, or about 100% of their mean size). On those molecules ωB97M-V (7%) and CCSD(T) (5%) met our marks. The highest step of one atom's removal didn't predict the measured activation energies of eight whole etches of Si and SiO₂, and missed our mark. Three of those, all by halogens or their atoms, had a stage for which no path to a stable product was found, and the other five were off by 0.8 eV on average (about 80%).", "In a random 44 steps with a whole barrier, a harder search from another seed moved that by a mean 0.04 eV (3%), and lowered no highest saddle by over 0.05 eV, but in two it found only a barrier 0.3 or 0.5 eV (5 or 48%) higher. Of eight with a partial or stray path, it lowered one by 1.05 eV (75% of those barriers' mean). Of 11 with no barrier, it gave a saddle in one. ", "Energies are electronic ones, extrapolated to no smearing, with no zero-point, thermal or entropy terms and no spin–orbit coupling. They hold for this slab and coverage, and the slab's size wasn't varied for this case."], "doubts": ["Some of these results are doubtful; see the notes after them."], "reacting_bonds": {"mechanism_searched": "The reacting Si atom gains F, and the O atom from which it parts gains H. The proton goes by way of a neighbouring group of the surface, which takes it and gives up one of its own.", "site_and_mechanism": "by a relay", "bonds_to_form": ["Si81–F113", "O98–H114", "O78–H102"], "bonds_to_break": ["F113–H114", "O98–H102", "Si81–O78"]}, "outcome": "One saddle was found on the path.", "values": [{"quantity": "barrier", "definition": "The energy of the saddle less that of the adsorbed complex. The path itself starts 0.25 eV above the latter, and no barrier between those two was calculated.", "eV": {"r²SCAN+rVV10": 2.06, "CCSD(T) on a cluster": 2.26, "HSE06-D3(BJ)": 2.2, "rev-vdW-DF2": 2.08, "RPBE": 2.45, "ωB97M-V": 2.17}, "agreement": "The slab's 4 methods with dispersion span 0.14 eV, or 7% of r²SCAN+rVV10's value.", "zero_point_term_to_add_eV": {"r²SCAN+rVV10": -0.04}}, {"quantity": "saddle's energy from the gas", "definition": "The energy of the saddle less that of the reactants apart. It's negative where the saddle lies below the gas's level.", "eV": {"r²SCAN+rVV10": 1.34, "CCSD(T) on a cluster": 1.64, "HSE06-D3(BJ)": 1.53, "rev-vdW-DF2": 1.43, "RPBE": 2.04, "ωB97M-V": 1.54}, "agreement": "The slab's 4 methods with dispersion agree on the sign, and span 0.20 eV, or 15% of r²SCAN+rVV10's value. RPBE, without dispersion, has the same sign as r²SCAN+rVV10.", "zero_point_term_to_add_eV": {"r²SCAN+rVV10": 0.05}}, {"quantity": "reverse barrier", "definition": "The energy of the saddle less that of the path's end.", "eV": {"r²SCAN+rVV10": 1.18, "CCSD(T) on a cluster": 1.38, "HSE06-D3(BJ)": 1.24, "rev-vdW-DF2": 1.13, "RPBE": 1.48, "ωB97M-V": 1.3}, "agreement": "The slab's 4 methods with dispersion span 0.17 eV, or 14% of r²SCAN+rVV10's value.", "zero_point_term_to_add_eV": {"r²SCAN+rVV10": -0.05}}, {"quantity": "adsorption energy", "definition": "The energy of the adsorbed complex less that of the reactants apart. It's negative where the gas binds, before it reacts. Only places near the reacting sites were searched.", "eV": {"r²SCAN+rVV10": -0.72, "CCSD(T) on a cluster": -0.62, "HSE06-D3(BJ)": -0.67, "rev-vdW-DF2": -0.65, "RPBE": -0.4, "ωB97M-V": -0.63}, "agreement": "The slab's 4 methods with dispersion agree on the sign, and span 0.09 eV, or 12% of r²SCAN+rVV10's value. RPBE, without dispersion, has the same sign as r²SCAN+rVV10.", "zero_point_term_to_add_eV": {"r²SCAN+rVV10": 0.09}}, {"quantity": "reaction energy", "definition": "The energy of the path's end less that of the reactants apart. It's negative where the step releases energy. The product is the minimum in which this path ends, and may not be the lowest.", "eV": {"r²SCAN+rVV10": 0.16, "CCSD(T) on a cluster": 0.25, "HSE06-D3(BJ)": 0.28, "rev-vdW-DF2": 0.3, "RPBE": 0.56, "ωB97M-V": 0.24}, "agreement": "The slab's 4 methods with dispersion agree on the sign, and span 0.14 eV, or 87% of r²SCAN+rVV10's value. RPBE, without dispersion, has the same sign as r²SCAN+rVV10.", "zero_point_term_to_add_eV": {"r²SCAN+rVV10": 0.09}}, {"quantity": "reaction energy to the lowest product found", "definition": "The same equation's energy, to the lowest product found, which another step's search on this surface had reached, and DFT relaxed again here. No path to that product was calculated. This case's series take this value. In it O57 is bonded to H114 and Si53; Si81 is bonded to F113, O85, O78 and O105; F113 is bonded to Si81; H114 is bonded to O57.", "eV": {"r²SCAN+rVV10": -0.53, "CCSD(T) on a cluster": -0.42, "HSE06-D3(BJ)": -0.38, "rev-vdW-DF2": -0.42, "RPBE": -0.14, "ωB97M-V": -0.46}, "agreement": "The slab's 4 methods with dispersion agree on the sign, and span 0.15 eV, or 28% of r²SCAN+rVV10's value. RPBE, without dispersion, has the same sign as r²SCAN+rVV10."}], "rate_constants": {"about": "log₁₀ of rates in s⁻¹ over one saddle at one site, by harmonic transition-state theory. Each takes its method's energies, and r²SCAN+rVV10's quantum vibrations of the atoms that the zero-point terms cover, with those under 50 cm⁻¹ raised to that. The spread is that of the methods with dispersion. It isn't the whole error, since tunnelling, other paths, anharmonic motion and the other atoms' entropy are left out. None is given where a barrier is too low for the theory, or from a molecule that the method binds by under 3kT. They haven't been checked against measurements, and aren't rates of growth or etching.", "tables": [{"of": "From the gas over the saddle. It's for a free site and an ideal gas at 1 Torr, and holds while adsorbed molecules mostly desorb again. None is given where they would mostly fill the site.", "rates": [{"celsius": 25, "log10_per_second": {"r²SCAN+rVV10": null, "CCSD(T) on a cluster": -25.8, "HSE06-D3(BJ)": null, "rev-vdW-DF2": -22.3, "RPBE": -32.6, "ωB97M-V": -24.2}}, {"celsius": 250, "log10_per_second": {"r²SCAN+rVV10": -11.1, "CCSD(T) on a cluster": -14.0, "HSE06-D3(BJ)": -12.9, "rev-vdW-DF2": -12.0, "RPBE": -17.9, "ωB97M-V": -13.0}, "spread_in_decades": 2.9}, {"celsius": 600, "log10_per_second": {"r²SCAN+rVV10": -6.0, "CCSD(T) on a cluster": -7.7, "HSE06-D3(BJ)": -7.1, "rev-vdW-DF2": -6.5, "RPBE": -10.0, "ωB97M-V": -7.1}, "spread_in_decades": 1.7}]}, {"of": "From the adsorbed complex over the saddle. The molecule can desorb instead, so this doesn't rank gases by how readily they react.", "rates": [{"celsius": 25, "log10_per_second": {"r²SCAN+rVV10": -21.8, "CCSD(T) on a cluster": -25.2, "HSE06-D3(BJ)": -24.3, "rev-vdW-DF2": -22.2, "RPBE": -28.4, "ωB97M-V": -23.7}, "spread_in_decades": 3.4}, {"celsius": 250, "log10_per_second": {"r²SCAN+rVV10": -7.3, "CCSD(T) on a cluster": -9.2, "HSE06-D3(BJ)": -8.7, "rev-vdW-DF2": -7.5, "RPBE": -11.0, "ωB97M-V": -8.4}, "spread_in_decades": 1.9}, {"celsius": 600, "log10_per_second": {"r²SCAN+rVV10": 0.4, "CCSD(T) on a cluster": -0.8, "HSE06-D3(BJ)": -0.5, "rev-vdW-DF2": 0.2, "RPBE": -1.9, "ωB97M-V": -0.3}, "spread_in_decades": 1.2}]}, {"of": "Backwards from the path's end over the saddle.", "rates": [{"celsius": 25, "log10_per_second": {"r²SCAN+rVV10": -7.0, "CCSD(T) on a cluster": -10.4, "HSE06-D3(BJ)": -8.0, "rev-vdW-DF2": -6.2, "RPBE": -12.1, "ωB97M-V": -9.0}, "spread_in_decades": 4.2}, {"celsius": 250, "log10_per_second": {"r²SCAN+rVV10": 1.0, "CCSD(T) on a cluster": -0.9, "HSE06-D3(BJ)": 0.4, "rev-vdW-DF2": 1.5, "RPBE": -1.9, "ωB97M-V": -0.1}, "spread_in_decades": 2.4}, {"celsius": 600, "log10_per_second": {"r²SCAN+rVV10": 5.2, "CCSD(T) on a cluster": 4.0, "HSE06-D3(BJ)": 4.8, "rev-vdW-DF2": 5.5, "RPBE": 3.5, "ωB97M-V": 4.5}, "spread_in_decades": 1.5}]}]}, "states": {"about": "All of these are r²SCAN+rVV10's, unless a key names another method. An atom's number is its place in the cell, and a bonded neighbour is any atom within about 1.3 times the sum of the covalent radii, which at a saddle can be a mere contact. Energies count from the surface before the step, with any arriving gas far away. An imaginary wavenumber is from DFT's curvature along a direction that the optimiser's model gave, so its size is a lower limit. Stiff vibrations are the harmonic ones above 1300 cm⁻¹, of the atoms around the reacting bonds alone. A slab's gap and edges are those of the whole thin slab at its k-points, surface states and underside included, so they aren't the material's own. Where a molecule has no bound empty level, its LUMO is a state of its box. The dipole is the whole cell's, and is positive where its positive end is on top.", "in_order": [{"state": "the surface before the step", "is": "a minimum", "lengths_Å": {"O78–H102": 2.89, "O98–H102": 0.97, "Si81–O78": 1.62}, "stiff_vibrations_per_cm": [3736, 3804], "bonded_neighbours_Å": {"O78": "Si81 1.62, Si54 1.62", "Si81": "O85 1.62, O78 1.62, O57 1.62, O105 1.63", "O98": "H102 0.97, Si74 1.63", "H102": "O98 0.97"}, "bader_charges_e": {"O78": -1.68, "Si81": 3.35, "O98": -1.46, "H102": 0.62}, "gap_eV": {"r²SCAN+rVV10": 6.72, "HSE06-D3(BJ)": 7.77}, "band_edges_from_the_vacuum_eV": {"r²SCAN+rVV10": {"highest_filled": -8.31, "lowest_empty": -1.59}, "HSE06-D3(BJ)": {"highest_filled": -9.17, "lowest_empty": -1.4}}, "dipole_e_Å": -0.08, "angles_deg": {"Si81–O78–Si54": 137}}, {"state": "the arriving gas", "is": "a molecule of HF", "lengths_Å": {"F113–H114": 0.92}, "stiff_vibrations_per_cm": [4095], "bonded_neighbours_Å": {"F113": "H114 0.92", "H114": "F113 0.92"}, "bader_charges_e": {"F113": -0.72, "H114": 0.72}, "homo_lumo_gap_eV": {"r²SCAN+rVV10": 9.73, "HSE06-D3(BJ)": 10.74}}, {"state": "the adsorbed complex", "is": "a minimum off the path, the lowest that was found with the gas whole, which may lie at another site", "energy_eV": -0.72, "lengths_Å": {"F113–H114": 0.97, "H114–O97": 1.53, "F113–H109": 1.8}, "stiff_vibrations_per_cm": [3025, 3697, 3781], "bonded_neighbours_Å": {"O97": "H101 0.97, Si73 1.65", "H109": "O105 0.97", "F113": "H114 0.97", "H114": "F113 0.97"}, "bader_charges_e": {"O97": -1.44, "H109": 0.65, "F113": -0.78, "H114": 0.74, "sum over the atoms from the gas": -0.04}, "gap_eV": {"r²SCAN+rVV10": 6.6, "HSE06-D3(BJ)": 7.71}, "dipole_e_Å": -0.16}, {"state": "the path's start", "is": "a minimum", "energy_eV": -0.47, "lengths_Å": {"Si81–F113": 3.85, "O98–H114": 1.58, "O78–H102": 3.13, "F113–H114": 0.96, "O98–H102": 0.97, "Si81–O78": 1.63}}, {"state": "the saddle", "is": "a saddle", "energy_eV": 1.34, "lengths_Å": {"Si81–F113": 1.79, "O98–H114": 1.0, "O78–H102": 1.3, "F113–H114": 1.64, "O98–H102": 1.17, "Si81–O78": 1.77}, "angles_deg": {"H114–F113–Si81": 121, "O78–Si81–F113": 86, "F113–H114–O98": 133, "H102–O98–H114": 92, "O98–H102–O78": 164, "Si81–O78–H102": 108}, "imaginary_wavenumber_per_cm": 562, "stiff_vibrations_per_cm": [1432, 1767, 3248, 3854], "bonded_neighbours_Å": {"O78": "Si54 1.66, Si81 1.77", "Si81": "O105 1.65, O57 1.66, O85 1.69, O78 1.77, F113 1.79", "O98": "H114 1.00, H102 1.17, Si74 1.71", "H102": "O98 1.17", "F113": "Si81 1.79", "H114": "O98 1.00"}, "bader_charges_e": {"O78": -1.6, "Si81": 3.35, "O98": -1.4, "H102": 0.64, "F113": -0.87, "H114": 0.67, "sum over the atoms from the gas": -0.2}, "gap_eV": {"r²SCAN+rVV10": 6.08, "HSE06-D3(BJ)": 7.18}, "dipole_e_Å": -0.04}, {"state": "the path's end", "is": "a minimum", "energy_eV": 0.16, "lengths_Å": {"Si81–F113": 1.6, "O98–H114": 0.96, "O78–H102": 0.96, "F113–H114": 3.68, "O98–H102": 3.15, "Si81–O78": 3.06}, "stiff_vibrations_per_cm": [3720, 3767, 3869], "bonded_neighbours_Å": {"O78": "H102 0.96, Si54 1.60", "Si81": "F113 1.60, O105 1.60, O85 1.61, O57 1.63", "O98": "H114 0.96, Si74 1.64", "H102": "O78 0.96", "F113": "Si81 1.60", "H114": "O98 0.96"}, "bader_charges_e": {"O78": -1.49, "Si81": 3.36, "O98": -1.44, "H102": 0.65, "F113": -0.86, "H114": 0.61, "sum over the atoms from the gas": -0.25}, "gap_eV": {"r²SCAN+rVV10": 6.55, "HSE06-D3(BJ)": 7.57}, "dipole_e_Å": 0.14}]}, "structures": {"about": "Positions in Å of the reacting groups and the atoms that hold them, with the vacuum along +z. The minima and saddles are r²SCAN+rVV10's. The slab is periodic in its plane, so two bonded atoms may be printed a cell apart.", "the path's start": "Si54 4.64 0.35 11.30; O57 7.34 -1.55 11.68; Si74 3.22 -2.12 12.32; O78 5.76 0.35 12.45; Si81 7.15 -0.42 12.85; O85 8.37 0.63 12.82; O98 3.30 -1.46 13.83; H102 3.14 -0.51 13.92; O105 7.12 -1.01 14.33; F113 5.03 -2.18 15.53; H114 4.32 -1.97 14.93", "the saddle": "Si54 4.50 0.51 11.25; O57 7.50 -1.20 11.58; Si74 3.13 -1.93 12.24; O78 5.40 0.23 12.62; Si81 7.01 -0.43 12.96; O85 7.79 1.03 12.63; O98 3.82 -1.30 13.67; H102 4.53 -0.46 13.29; O105 7.62 -0.42 14.49; F113 6.15 -1.93 13.43; H114 4.59 -1.88 13.92", "the path's end": "Si54 4.69 0.46 11.27; O57 7.57 -1.84 12.14; Si74 3.42 -2.12 12.33; O78 5.84 0.86 12.31; Si81 8.02 -0.97 13.45; O85 8.64 0.42 12.94; O98 3.41 -1.38 13.79; H102 5.90 0.45 13.18; O105 8.90 -1.68 14.58; F113 6.67 -0.61 14.24; H114 3.25 -1.91 14.57"}, "notes_on_the_results": {"doubts": ["Another proposed path, which might be lower, came to nothing in DFT. It reacted in another way first."]}, "run_times": ["search for the lowest product with the learned potential PET-MAD and D3(BJ) (114 atoms): 724 s on 16 vCPUs (AMD EPYC).", "search for the step's paths with the learned potential PET-MAD and D3(BJ) (114 atoms): 6,087 s on 16 vCPUs (AMD EPYC).", "starts for a second search with the learned potential PET-MAD and D3(BJ) (114 atoms): 395 s on 8 vCPUs (Intel Xeon).", "searches for saddles and their ends with a learned potential, and not DFT (114 atoms): 63 s on one shared H100.", "r²SCAN+rVV10 relaxation, with the learned potential PET-MAD choosing the steps, 6 runs (112 to 114 atoms): 28 to 192 s each on 16 vCPUs (AMD EPYC, Intel Xeon).", "r²SCAN+rVV10 single point, with a search for lower electronic states, 9 runs (112 to 114 atoms): 44 to 127 s each on 16 vCPUs (AMD EPYC, Intel Xeon).", "r²SCAN+rVV10 relaxation of a molecule in the DFT code, with the learned potential PET-MAD choosing the steps (2 atoms): 11 s on 8 vCPUs (AMD EPYC).", "r²SCAN+rVV10 single point of a molecule in the DFT code, with a search for lower electronic states (2 atoms): 17 s on 8 vCPUs (AMD EPYC).", "r²SCAN+rVV10 search for saddles and their ends in the DFT code, with the learned potential PET-MAD choosing the steps (114 atoms): 2,103 s on 16 vCPUs (AMD EPYC).", "rev-vdW-DF2 single point, with a search for lower electronic states, 2 runs (112 to 114 atoms): 27 to 42 s each on 16 vCPUs (AMD EPYC, Intel Xeon).", "RPBE single point, with a search for lower electronic states, 2 runs (112 to 114 atoms): 22 to 27 s each on 16 vCPUs (AMD EPYC, Intel Xeon).", "HSE06-D3(BJ) single point, with a search for lower electronic states (114 atoms): 16 s on one H100.", "ωB97M-V single point, with a search for lower electronic states (114 atoms): 27 s on one H100.", "rev-vdW-DF2 single point of a molecule in the DFT code, with a search for lower electronic states (2 atoms): 9 s on 8 vCPUs (AMD EPYC).", "RPBE single point of a molecule in the DFT code, with a search for lower electronic states (2 atoms): 6 s on 8 vCPUs (AMD EPYC).", "HSE06-D3(BJ) single point of a molecule in the DFT code, with a search for lower electronic states (2 atoms): 12 s on 8 vCPUs (AMD EPYC).", "ωB97M-V single point of a molecule in the DFT code, with a search for lower electronic states (2 atoms): 30 s on 8 vCPUs (AMD EPYC).", "HSE06-D3(BJ) single point, with a search for lower electronic states (112 atoms): 20 s on one H200.", "ωB97M-V single point, with a search for lower electronic states (112 atoms): 32 s on one H200.", "rev-vdW-DF2 single points on 3 structures in the DFT code, with a search for lower electronic states (114 atoms): 173 s on 16 vCPUs (AMD EPYC).", "RPBE single points on 3 structures in the DFT code, with a search for lower electronic states (114 atoms): 81 s on 16 vCPUs (AMD EPYC).", "HSE06-D3(BJ) single points on 3 structures in the DFT code, with a search for lower electronic states (114 atoms): 34 s on one H200.", "ωB97M-V single points on 3 structures in the DFT code, with a search for lower electronic states (114 atoms): 81 s on one H200.", "r²SCAN+rVV10 force constants by finite differences in the DFT code, 4 runs (112 to 114 atoms): 376 to 786 s each on 16 vCPUs (AMD EPYC, Intel Xeon).", "r²SCAN+rVV10 force constants by finite differences in the DFT code (2 atoms): 25 s on 8 vCPUs (AMD EPYC).", "single points of a molecule or a capped cluster in HSE06-D3(BJ), ωB97M-V, r²SCAN+rVV10, in a triple-zeta basis, in the DFT code, 7 runs (2 to 19 atoms): 3 to 24 s each on 8 vCPUs (AMD EPYC, AMD EPYC 9755).", "CCSD(T) of a molecule or a capped cluster in a triple-zeta basis, with MP2 in a quadruple-zeta one, in the DFT code, 3 runs (12 to 17 atoms): 25 to 78 s each on 16 vCPUs (AMD EPYC, AMD EPYC 9755).", "CCSD(T) of a molecule or a capped cluster in a triple-zeta basis, with MP2 in a quadruple-zeta one, in the DFT code (2 atoms): 4 s on 8 vCPUs (AMD EPYC).", "CCSD(T) of a molecule or a capped cluster in a triple-zeta basis, with MP2 in a quadruple-zeta one, in the DFT code, 3 runs (19 atoms): 50 to 78 s each on 32 vCPUs (AMD EPYC)."]}